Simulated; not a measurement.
{"formula": "NbFeRuGa", "space_group": "F-43m", "property": "dielectric response", "method": {"name": "PBEsol+U (U = 3.5 eV on Fe) perturbation theory, at 0 K", "program": "dft", "known_error": "In our tests of PBEsol on magnetic insulators, nearly all with a U, the electronic permittivity was typically 17% above the measured one (17 crystals, whose mean errors ran from 5 to 40%), and the static one typically 15% off, mostly too high, and at worst by about 43% (19, many measured at room temperature)."}, "notes": ["The remaining notes are on the crystal's structure and ground state.", "r²SCAN puts the magnetic metals Cr, Fe and Co too low in energy beside many of their compounds, so one that has been made can seem unstable, most of all where that element is among its competing phases.", "r²SCAN can choose the wrong magnetic order, or give one to a crystal that really has none."], "caution": "The crystal's structure or ground state is in some doubt; see the notes after the results.", "structure": {"cell": {"a": 6.042}, "sites": [["Nb", "4a", 0, 0, 0], ["Fe", "4c", 0.25, 0.25, 0.25], ["Ru", "4d", 0.75, 0.75, 0.75], ["Ga", "4b", 0.5, 0.5, 0.5]], "relaxed_in": "r²SCAN", "starting_structure": "a calculated one from the Open Quantum Materials Database"}, "values": {"static_permittivity": null, "electronic_permittivity": null, "ionic_permittivity": null, "refractive_index": null, "principal_refractive_indices": null, "birefringence": null, "reflectance_below_the_gap": null, "electronic_polarisability_Å3_per_formula_unit": null, "static_permittivity_tensor": null, "electronic_permittivity_tensor": null, "born_charges_e": null, "infrared_active_frequencies_cm-1": null, "permittivity_that_each_adds": null, "other_optical_frequencies_cm-1": null, "highest_polar_longitudinal_frequency_cm-1": null}, "ground_state": {"method": "r²SCAN", "program": "dft", "energy_above_hull_meV_per_atom": 98, "magnetic_order": "antiferromagnetic"}, "notes_on_the_results": {"notes": ["No permittivity is given. In r²SCAN the gap is under 0.3 eV, so the crystal was relaxed again in PBEsol+U, with a U of 3.5 eV on Fe. These results are for that crystal, and the structure that is given is the one from which it began. The new cell is 3.5% larger. Its largest moment is 2.6 μB, against the ground state's 0.8. In PBEsol+U the crystal has no gap, so it screens a steady field completely.", "The remaining notes are on the crystal's structure and ground state.", "Calculated moments can open a gap as narrow as this crystal's in one that is really a metal, as r²SCAN's do in TaSe₂, though a real gap may also be wider."]}, "run_times": {"this_property": ["r²SCAN+U single point, 8 runs (8 atoms, spin-polarised): from 7 s (49 k-points, light settings) to 88 s (108 k-points) on 4 vCPUs (Intel Xeon), summing to 3.6 min.", "r²SCAN+U single point (8 atoms, 864 k-points, spin-polarised): 20 s on 16 vCPUs (Intel Xeon).", "r²SCAN+U search for the lowest filling of the orbitals, 2 runs (8 atoms, 25 k-points, spin-polarised, light settings): 12 s to 1.7 min each on 4 vCPUs (Intel Xeon).", "r²SCAN+U relaxation (8 atoms, 392 k-points, spin-polarised, 6 steps): 12 s on 16 vCPUs (AMD EPYC).", "PBEsol+U single point, 9 runs (8 atoms, spin-polarised): from 6 s (49 k-points, light settings) to 93 s (108 k-points) on 4 vCPUs (Intel Xeon), summing to 5.2 min.", "PBEsol+U search for the lowest filling of the orbitals, 2 runs (8 atoms, 25 k-points, spin-polarised, light settings): 5 to 52 s each on 4 vCPUs (Intel Xeon).", "PBEsol+U relaxation (8 atoms, 392 k-points, spin-polarised, 5 steps): 12 s on 16 vCPUs (Intel Xeon).", "PBEsol+U single point with band energies (8 atoms, 864 k-points, bands at 229 k-points, spin-polarised): 38 s on 16 vCPUs (Intel Xeon).", "Together these used 68 vCPU-minutes."]}}